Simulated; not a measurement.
{"formula": "Cd3PCl3", "space_group": "P-3m1", "property": "lattice thermal conductivity", "of": {"temperature_K": 600}, "method": {"name": "the phonons' Boltzmann equation with three-phonon, four-phonon and isotope scattering, and wave-like tunnelling between branches, on forces from r²SCAN+rVV10", "program": "The DFT code, phono3py 4.13 and FourPhonon 1.3, with our own scripts for the force constants", "known_error": "In our tests near 300 K, some in PBEsol, crystals that were too anharmonic for this method or had imaginary modes came out at 0.3 to 4 times the measured value."}, "notes": ["An element's sites are numbered in the order in which the structure lists them.", "Wavevectors q are in the reciprocal axes of the conventional cell.", "The remaining notes are on the crystal's structure and ground state.", "The gap in r²SCAN+rVV10 is typically 20 to 30% too narrow, by our tests."], "caution": "Some of these results are doubtful; see the notes after them.", "values": {"conductivity_W_per_m_K": null}, "structure": {"cell": {"a": 7.633, "c": 7.101}, "sites": [["Cd", "1a", 0, 0, 0], ["Cd", "2d", "1/3", "2/3", 0.0073], ["Cd", "3f", 0.5, 0, 0.5], ["P", "2d", "1/3", "2/3", 0.3519], ["Cl", "6i", 0.1695, 0.8305, 0.8026]], "relaxed_in": "r²SCAN+rVV10", "starting_structure": "a calculated one from the Materials Project"}, "ground_state": {"method": "r²SCAN+rVV10", "program": "dft", "energy_above_hull_meV_per_atom": 4, "magnetic_order": "none"}, "notes_on_the_results": {"notes": ["The conductivity isn't settled, since in displacements as large as thermal motion's at 600 K the cubic forces are 30.3% of the harmonic ones, and we trust force constants of the lattice at rest only up to 30%. The fitted force constants give no imaginary phonon.", "Its phonons' widths are on average 15.5% of their frequencies, counting none as over 100%, where we trust this perturbation theory only up to 8%. Without four-phonon scattering, whose calculated rates are unsure once they are so high, the mean width would be 9.4%. The solution itself came to 0.50 W/(m K), as a mean over directions. That and the figures below may be far off, and count as no values. In our tests, crystals that were too anharmonic mostly came out at 0.4 to 0.9 times their measured conductivities, but CuI at 4 times. The force constants were fitted to the forces in 86 randomly displaced supercells, with Born charges found by perturbation theory with r²SCAN.", "By direction, the solution came to 0.55 W/(m K) in the plane of a and b, and 0.40 along c.", "The heat capacity is 1.59 MJ/(m³ K). In displacements as large as classical thermal motion's, the cubic forces are 30% of the harmonic ones. The strongest bonds set that figure, which says little of a loosely held atom. Over all the modes, most of which carry little heat, the phonons' widths are on average 15.5% of their frequencies, and would be 9.4% without four-phonon scattering. Four-phonon collisions make 42% of the scattering of those that carry the heat.", "Half of the heat is carried by phonons below 26 cm⁻¹, and nine tenths below 130, in a spectrum that reaches 394 and whose widest gap runs from 250 to 308. Half is carried by free paths of over 5.6 nm, in modes that hold 0.66% of the heat capacity. Half is carried by phonons that are faster than 1.5 km/s, and half by those that live longer than 3.4 ps. These medians follow whichever modes still carry the heat, so more scattering can raise them.", "By frequency, in steps of 25 cm⁻¹ from zero, the shares of the heat are 50, 26, 9, 1, 3, 2, 2, 1 and 1%, with 5% above 225. By branch, counted from the lowest at each wavevector, the first 6 carry 23, 28, 11, 5, 3 and 3%, and the other 36 together 27%.", "These are the 8 modes with the largest shares of the heat on this mesh of 729 wavevectors, each with its number of equivalent wavevectors, its frequency, speed and lifetime, and their joint share: branch 3 at q = (1/9, 0, 0), ×6, 21 cm⁻¹, 3.6 km/s, 9.9 ps, 8.0%; branch 1 at q = (1/9, 0, 0), ×6, 9 cm⁻¹, 1.6 km/s, 35 ps, 5.6%; branch 2 at q = (1/9, 0, 0), ×6, 10 cm⁻¹, 1.7 km/s, 25 ps, 4.7%; branch 2 at q = (1/9, 0, 1/9), ×6, 13 cm⁻¹, 1.7 km/s, 20 ps, 3.2%; branch 2 at q = (0, 1/9, 1/9), ×6, 13 cm⁻¹, 1.7 km/s, 18 ps, 2.7%; branch 1 at q = (1/9, 1/9, 1/9), ×12, 18 cm⁻¹, 1.6 km/s, 11 ps, 2.4%; branch 2 at q = (1/9, 1/9, 1/9), ×12, 19 cm⁻¹, 1.6 km/s, 9.1 ps, 2.1%; branch 1 at q = (1/9, 1/9, 0), ×6, 16 cm⁻¹, 1.6 km/s, 17 ps, 2.1%. The modes nearest Γ also stand for the longer waves that the mesh misses, so their shares, and those of the lowest frequencies, depend on the mesh. The four-phonon rates are sampled at random, so the lifetime and share of a mode that is scattered mostly that way can be far off.", "It would be 47% higher without four-phonon scattering, the same with one isotope of each element, and the same by relaxation times. Tunnelling between modes gives 46% of it, or 0.23 W/(m K), which is left out of the shares of the heat above. Our own correction for the longest sound waves, which phono3py's mesh samples poorly, gives 8% of the conductivity. In grains of 100 nm, whose walls scatter every phonon, it is 0.47 W/(m K), or 94% as much. That includes 0.23 W/(m K) of tunnelling, which was calculated again with the walls' scattering added to the modes' widths. Of the heat in those grains, tunnelling aside, half is carried below 29 cm⁻¹ and nine tenths below 149, and the lowest three branches carry 56%. With tunnelling, the conductivity within such a grain is 0.51 W/(m K) along a, 0.51 along b and 0.37 along c. Tunnelling isn't calculated again for the mean values without four-phonon scattering and with one isotope of each element, but is held at 0.23 W/(m K).", "By the fitted force constants, the lowest optical mode at Γ is 24 cm⁻¹, moving the atoms mostly perpendicular to c, with 99% of its kinetic energy on Cd (99% on Cd3); and the lowest mode of the waves that double the cell, at A, is 23 cm⁻¹, moving the atoms mostly perpendicular to c, with 95% of its kinetic energy on Cd (95% on Cd3). Under 40 cm⁻¹ the fit can be off by tens of cm⁻¹, and can hide a weak instability. A mode can be low because its atoms are heavy, so these shares needn't show which atom is held most loosely.", "At 600 K its phonons are strongly damped. Heat then also shifts their frequencies, which is left out, and can change the value by a third or more.", "A separate calculation of its harmonic spectrum, by frozen waves, found no imaginary mode at its own wavevectors."]}, "run_times": {"this_property": ["Drawing of randomly displaced supercells: 1 s on 4 vCPUs (AMD EPYC).", "r²SCAN+rVV10 single point, 88 runs: from 6 s (56 atoms, 2 k-points) to 31 s (70 atoms, 2×2×2 k-mesh) on 16 vCPUs, summing to 18 min.", "r²SCAN+rVV10 single point, 2 runs (42 atoms, 2 k-points): 13 to 17 s each on 4 vCPUs (AMD EPYC).", "r²SCAN DFPT permittivity and Born charges with their ground state (14 atoms, 48 k-points, further k-points of its own for the field's response): 16 s on 16 vCPUs (AMD EPYC).", "phono3py and FourPhonon, phonon Boltzmann transport with three-phonon scattering and randomly sampled four-phonon processes, after a fit of force constants to given forces (14 atoms, 729 three-phonon q-points): 3.5 min on 16 vCPUs (AMD EPYC).", "Together these used 5.9 vCPU-hours."]}}